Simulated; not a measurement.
{"formula": "Ca2Pd4AuSb3", "space_group": "P-4m2", "property": "Bader charges", "method": {"name": "r²SCAN, with Bader's analysis of the density", "program": "our DFT code", "known_error": "In our tests on over 100 crystals, our DFT code's and VASP's mean charges of an element differed by 0.01 e in the median, and by about 0.3 e at most, in perchlorates, where our DFT code's match a calculation with all the electrons."}, "notes": ["Sites are numbered by element in the order of the structure's list, and are given only where an element's atoms differ by 0.05 e or more.", "A Bader charge is not an oxidation state: in a salt it's usually smaller, and in an alloy it also counts how the atoms share the space.", "Our own script averages the atoms' charges, and gives any maximum of the density on a bond between two like atoms of a non-metal or metalloid to those atoms.", "Electrons between the atoms, as in an electride, count as an atom's unless the density has a maximum there.", "The values leave out spin–orbit coupling."], "values": {"mean_charges_e": {"Ca": 1.47, "Pd": -0.6, "Au": -0.52, "Sb": -0.01}, "charges_of_unlike_sites_e": {"Pd1": -0.53, "Pd2": -0.53, "Pd3": -0.67, "Sb1": 0.09, "Sb2": -0.05}, "mean_basin_volumes_Å3": {"Ca": 14.9, "Pd": 22.0, "Au": 23.8, "Sb": 25.5}}, "structure": {"cell": {"a": 4.443, "c": 11.04}, "sites": [["Ca", "2g", 0, 0.5, 0.2538], ["Pd", "1a", 0, 0, 0], ["Pd", "1b", 0.5, 0.5, 0], ["Pd", "2g", 0, 0.5, 0.6378], ["Au", "1c", 0.5, 0.5, 0.5], ["Sb", "1d", 0, 0, 0.5], ["Sb", "2g", 0, 0.5, 0.868]], "relaxed_in": "r²SCAN", "starting_structure": "a calculated one from the Alexandria database"}, "ground_state": {"method": "r²SCAN", "program": "our DFT code", "energy_above_hull_meV_per_atom": 49, "magnetic_order": "none"}, "run_times": {"this_property": ["Our DFT code, r²SCAN single point with Bader charges (10 atoms, 384 k-points): 80 s on 4 vCPUs (Intel Xeon)."]}}